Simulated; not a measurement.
{"formula": "Ni2NbAl", "space_group": "Fm-3m", "property": "relaxed structure and ground state", "method": {"name": "r²SCAN", "program": "VASP 6.6.1", "in_general": "The crystal is relaxed with density functional theory in VASP, a plane-wave PAW code, using r²SCAN, a meta-GGA functional, with spin. DFT starts from a learned potential's guess (PET-MAD or PET-OMat) where that lies near the starting structure, and from the starting structure too where the guess goes far. A few collinear magnetic orders are tried wherever a moment survives, and the relaxation keeps the starting symmetry unless such an order lowers it. All this is at 0 K, for perfectly ordered crystals, without zero-point energy, spin–orbit coupling, a Hubbard U or long-range dispersion forces. VASP gives the energies, forces and stresses, and our own optimiser moves the atoms and the cell, with the stress corrected for the finite cutoff."}, "values": {"volume_Å3_per_atom": 13.14, "density_g_per_cm3": 7.5, "formation_energy_eV_per_atom": -0.45, "cohesive_energy_eV_per_atom": 5.27, "band_gap_eV": 0.0, "magnetic_order": "none"}, "structure": {"cell": {"a": 5.946}, "sites": [["Ni", "8c", 0.25, 0.25, 0.25], ["Nb", "4a", 0, 0, 0], ["Al", "4b", 0.5, 0.5, 0.5]], "relaxed_in": "r²SCAN", "starting_structure": "a calculated one from the Materials Project", "before_relaxation": {"space_group": "Fm-3m", "cell": {"a": 5.961}, "sites": [["Ni", "8c", 0.25, 0.25, 0.25], ["Nb", "4a", 0, 0, 0], ["Al", "4b", 0.5, 0.5, 0.5]]}}, "notes_on_the_results": {"notes": ["Relaxed Ni₂NbAl: space group Fm-3m, 4 atoms in the primitive cell, 13.14 Å³ per atom, 7.50 g/cm³", "Neighbours: Ni has 4 Nb at 2.57 Å, 4 Al at 2.57 Å and 6 Ni at 2.97 Å. Nb has 8 Ni at 2.57 Å and 6 Al at 2.97 Å. Al has 8 Ni at 2.57 Å and 6 Nb at 2.97 Å.", "Formation energy: −0.450 eV per atom, from ferromagnetic fcc Ni (space group Fm-3m), bcc Nb (space group Im-3m) and fcc Al (space group Fm-3m).", "Cohesive energy: 5.27 eV per atom, from free atoms. The elements' own are Ni 4.63, Nb 6.40, Al 3.60. These all leave out spin–orbit coupling, which usually lowers a free atom's energy more than a bound one's, and so would probably lower the crystal's cohesive energy by up to about 0.06 eV per atom.", "Magnetism: no moments. No lower state came from starting with parallel or opposed spins.", "Band gap (r²SCAN): none, so it is a metal. The density of states at the Fermi level, averaged over about 0.1 eV, is 0.54 per eV per atom."]}, "run_times": {"this_calculation": ["VASP, r²SCAN single point, 11 runs (light settings): from 39 s (4 atoms, 432 k-points) to 5.7 min (8 atoms, 216 k-points, spin-polarised) on 4 vCPUs (AMD EPYC), summing to 31 min.", "The learned potential PET-OMat, finite-difference Hessian to precondition DFT's relaxation, 2 runs (4 atoms): 7 to 8 s each on 4 vCPUs (Intel Xeon).", "VASP, r²SCAN relaxation, 2 runs (4 atoms, 2 steps): 2.0 min (7×7×7 k-mesh) and 5.4 min (13×13×13 k-mesh) on 4 vCPUs (AMD EPYC).", "VASP, r²SCAN single point with band energies (4 atoms, 1,024 k-points, bands at 83 k-points): 2.5 min on 4 vCPUs (AMD EPYC).", "Together these used 2.7 vCPU-hours."]}}